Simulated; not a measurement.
{"formula": "UBrCl4", "space_group": "P-1", "property": "magnetic ground state among collinear orders", "method": {"name": "r²SCAN+rVV10", "program": "dft", "known_error": "On compounds of Ce, Yb and the actinides in our tests, it told rightly whether a magnet has a net moment or is an antiferromagnet in 29 of 41, and gave moments to 30 of 43 that have no magnetic order. Its competing phases and elements may have used any of our builds. Put on one zero, their energies agreed within 0.13 meV per atom in nine of ten, but about one magnetic run in fifty ended in another state."}, "notes": ["The moments are spins alone, and a site's is that within a sphere whose radius is about 0.4 of its atom's shortest bond.", "A label such as Cl1 counts that element's sites, in the structure's order.", "The values with spin–orbit coupling rest on a further run, with no atom moved and the spins started along c. All the others leave it out. A small change in an actinide's spin doesn't show that the coupling matters little.", "A partly filled 5f shell has several states in r²SCAN, and a calculation can end in one that is up to 0.1 eV per atom above the lowest, with another gap and another ranking of the magnetic orders. In our tests against measurement, r²SCAN bound uranium's fluorides and chlorides too strongly, by 0.06 to 0.24 eV per atom, and most at its highest valences.", "The moments on uranium are the spins alone, without the orbital moment, which opposes the spin and is usually as large or larger. The real moments on uranium, and their order, may be quite different, or they may vanish.", "r²SCAN puts the filled 5f levels of uranium too high and the empty ones too low, so the real gap may be much wider than r²SCAN's, as it was by 1.5 to 2 eV in our tests of three dioxides.", "With spin–orbit coupling a gap in r²SCAN+rVV10 is usually too narrow, so it needn't be nearer the real one than the gap without."], "caution": "Some of these results are doubtful; see the notes after them.", "structure": {"cell": {"a": 6.287, "b": 7.045, "c": 9.849, "alpha": 107.64, "beta": 90.52, "gamma": 116.31}, "sites": [["U", "2i", 0.1101, 0.2178, 0.2134], ["Br", "2i", 0.0884, 0.8118, 0.5566], ["Cl", "2i", 0.1128, 0.5989, 0.8505], ["Cl", "2i", 0.2581, 0.1843, 0.9542], ["Cl", "2i", 0.315, 0.0046, 0.2505], ["Cl", "2i", 0.4684, 0.5838, 0.3339]], "relaxed_in": "r²SCAN+rVV10", "starting_structure": "a calculated one from the Open Quantum Materials Database"}, "values": {"magnetic_order": "antiferromagnetic", "kind_of_order_is_decided_in_this_method": true, "net_moment_μB_per_formula_unit": 0.0, "site_moments_μB": {"U": [1.08, -1.08], "Br": [0.04, -0.04], "Cl1": [0.05, -0.05], "Cl3": [0.05, -0.05], "Cl4": [0.04, -0.04]}, "with_spin_orbit": {"sizes_of_spin_moments_μB": {"U": 0.99}}, "without_it_on_the_same_k_points": {"sizes_of_spin_moments_μB": {"U": 1.08}}, "list_of_orders": [{"order": "spins opposed in all of the U–U pairs at 4.16 Å, none at 6.29 Å, none at 6.35 Å, all at 7.05 Å, all at 7.07 Å and none at 7.09 Å", "energy_meV_per_magnetic_atom": -0.9}, {"order": "spins opposed in all of the U–U pairs at 4.16 Å, none at 6.29 Å, none at 6.35 Å, none at 7.05 Å, none at 7.07 Å and all at 7.09 Å", "energy_meV_per_magnetic_atom": -0.7}, {"order": "the ground state's order (spins opposed in all of the U–U pairs at 4.16 Å, none at 6.29 Å, all at 6.35 Å, none at 7.05 Å, 1/3 at 7.07 Å and all at 7.09 Å)", "energy_meV_per_magnetic_atom": -0.7}, {"order": "spins opposed in all of the U–U pairs at 4.16 Å, all at 6.29 Å, all at 6.35 Å, all at 7.05 Å, 1/3 at 7.07 Å and none at 7.09 Å", "energy_meV_per_magnetic_atom": -0.7}, {"order": "parallel spins", "energy_meV_per_magnetic_atom": 0}]}, "ground_state": {"method": "r²SCAN+rVV10", "program": "dft", "energy_above_hull_meV_per_atom": 3}, "notes_on_the_results": {"notes": ["By their coarse meshes of k-points, the list's energies can be several meV off.", "The lowest orders that were compared lie within 1 meV per magnetic atom of each other, so in this method the crystal would order only below about 10 K, if at all, unless other pairs of spins couple more strongly.", "Some of its opposed spins lie within one molecule or ion, so they may only be paired there, with no long-range order.", "Spins are opposed in all of the U–U pairs at 4.16 Å. The spins form alternating (001) layers, 4.0 to 5.3 Å apart.", "This is the lowest state found from 17 collinear starts. The list's distances and energies, per U, are from rougher runs with fewer k-points, on the structure relaxed from parallel spins. With the full k-points, and relaxed only where that promised a gain, this state lies 0.7 meV per U below parallel spins. Relaxing this order promised next to no gain, so its structure is the one to which the parallel start relaxed. The order that is lowest in the list has no final run to set against this one, so the pattern of the opposed spins is in doubt. The list leaves out further states, from −0.7 up."]}}